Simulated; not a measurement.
{"formula": "Nb6Ni16Si7", "space_group": "Fm-3m", "property": "surface energy and work function", "of": {"face": "(1 0 0)", "terminations": ["4 Ni, with 4 Ni at 0.58 Å and Nb at 0.98 Å beneath it as cut", "Nb4Si3, with 4 Ni at 1.30 Å beneath it as cut"]}, "method": {"name": "r²SCAN on a slab", "program": "dft", "known_error": "In our r²SCAN tests, work functions were 0.2 eV too low on average and up to 0.7 (37 faces of 16 crystals), and five elements' mean surface energies within 21% of measurement; compounds' are untested."}, "notes": ["The slab has no spin, so any moment that Ni would take up at the face is left out.", "The surface stress is rough: in our test on one face of a metal, it went from 0.8 to 1.9 N/m with the mesh and the thickness.", "The cut breaks 25.6 Nb–Ni (2.69 to 2.72 Å), 19.2 Ni–Si (2.26 to 2.48 Å), 6.4 Nb–Nb (3.23 Å), 6.4 Nb–Si (2.84 Å) and 6.4 Ni–Ni (2.61 Å) bonds per nm², for the two new faces together.", "The slab's two sides differ, so its energy and stress are their means, and any pair of numbers is in the order of the terminations.", "The slab is bare and stoichiometric. A learned potential (PET-OMat) chose its cut and starting positions, from which r²SCAN relaxed it, with its middle held. A reconstruction may have been missed, and no other thickness was tried."], "structure": {"cell": {"a": 11.171}, "sites": [["Nb", "24e", 0.2953, 0, 0], ["Ni", "32f", 0.1167, 0.1167, 0.1167], ["Ni", "32f", 0.3317, 0.3317, 0.3317], ["Si", "4a", 0, 0, 0], ["Si", "24d", 0, 0.25, 0.25]], "relaxed_in": "r²SCAN", "starting_structure": "a calculated one from the Materials Project", "slab": {"atoms": 58, "thickness_A": 11.2, "surface_cell": {"a": 7.9, "b": 7.9, "gamma": 90.0}}}, "values": {"mean_surface_energy_J_per_m2": 2.81, "work_function_eV": [4.81, 4.2], "mean_tensile_surface_stress_averaged_over_directions_N_per_m": 3.2, "outer_atoms_move_out_from_slab_middle_A": [{"Ni": -0.15}, {"Nb": -0.12, "Si": 0.06}]}, "ground_state": {"method": "r²SCAN", "program": "dft", "energy_above_hull_meV_per_atom": 0, "magnetic_order": "none"}, "notes_on_the_results": {"notes": ["Another cut of this face gives 2.85 J/m², as the mean of its two sides.", "Another cut of this face gives 2.84 J/m²."]}, "run_times": {"this_property": ["The learned potential PET-OMat, first guess at the structure, which DFT may not use (29 atoms): 14 s on 4 vCPUs (Intel Xeon).", "The learned potential PET-OMat, screening and relaxations of candidate slabs, 4 runs: from 47 s (at most 112 atoms, 1 face) to 2.8 min (at most 147 atoms, 5 faces) on 16 vCPUs, summing to 5.7 min.", "r²SCAN relaxation in a fixed cell, 5 runs (cell with vacuum): from 35 s (58 atoms, 25 k-points, 4 steps) to 2.0 min (87 atoms, 20 k-points, 5 steps) on 16 vCPUs (AMD EPYC), summing to 5.6 min.", "r²SCAN single point, 8 runs: from 43 s (58 atoms, 49 k-points, cell with vacuum) to 1.9 min (29 atoms, 595 k-points) on 16 vCPUs (AMD EPYC), summing to 9.4 min.", "Together these used 5.5 vCPU-hours.", "These runs were for 5 cuts of its faces together."]}}